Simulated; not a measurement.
{"material": "amorphous Al₅₄Si₃₆La₁₀ oxide", "family": "amorphous high-κ oxides", "design": {"base": "Al", "second": "Si", "second_percent": 36, "third": "La", "third_percent": 10, "fourth": null, "fourth_percent": 0, "nitrogen": 0}, "nominal_atomic_percent": {"Al": 20.15, "La": 3.73, "O": 62.69, "Si": 13.43}, "method": "One cell of this glass, which learned potentials quenched from the melt and DFT then relaxed. One cell's values scatter about the glass's. Springs kept the hot anions from pairing. So fast a quench leaves more disorder than a real glass has, and the composition may really crystallise or unmix. VASP then calculated the cells in r²SCAN+rVV10 at one k-point, without spin. A cell counts as relaxed if no force is over 0.15 eV/Å. A learned potential proposes how the ions follow a strain or a field, and directions in which it slides are pinned. That can leave one cell's modulus a fifth too high. The moduli are Voigt's averages, an upper bound. Neighbours are counted within 1.32 times the cation's usual distance to its three nearest anions, and their means are over the cations. The mean bond length averages each kind of bond's median. The formation energy is from the elements' crystals and molecules, whose runs had their own cutoff and k-meshes, with no correction. The electrons' responses are plain r²SCAN's. The spectrum is of independent electrons on a finer mesh, with the empty bands raised by HSE06's shift. Tauc's line is fitted where α is 30,000 to 200,000 per cm, and no gap is given where it ends well below the cells' lowest transitions. The index is at 633 nm, from ε∞ in a finite field, with that spectrum's dispersion.", "check_against_measurements": {"summary": "Against measurements on dense films and bulk glasses of oxides and oxynitrides, this method's mean error, and its root-mean-square error in a change, were: density 1% low and 5% (45 cases); Young's modulus 18% low and 21% (29 cases); index 1% high and 3% (34 cases); dielectric constant κ 3% low and 37% (76 cases); Tauc gap 13% low and 23% (31 cases, and 1 with no value). Over amorphous materials of all sorts, they were 1% high and 2% for 50 bond lengths, and 1% high and 13% for 53 coordination numbers. No formation energy or thermal conductivity was compared.", "properties": {"density": {"bar": "met", "least_change_taken_as_resolved": "12%"}, "Young's modulus": {"bar": "missed, with an error in a change of 21% (23% among films), against a bar of 11% and 64% for predicting no change", "least_change_taken_as_resolved": "26%"}, "refractive index": {"bar": "missed, with an error in a change of 4.1% among films, against a bar of 3.5% and 19% for predicting no change", "least_change_taken_as_resolved": "7%"}, "dielectric constant κ": {"bar": "missed, with an error in a change of 37% (45% among films), against a bar of 15% and 90% for predicting no change", "least_change_taken_as_resolved": "57%"}, "Tauc gap": {"bar": "missed, with an error in a change of 23%, against a bar of 9% and 39% for predicting no change", "least_change_taken_as_resolved": "26%"}, "mean bond length": {"bar": "missed, with an error in a change of 2.7% among films, against a bar of 2% and 22% for predicting no change", "least_change_taken_as_resolved": "4%"}, "mean coordination number": {"bar": "missed, with an error in a change of 13% (15% among films), against a bar of 10% and 69% for predicting no change", "least_change_taken_as_resolved": "17%"}}}, "atoms_in_the_cell": {"Al": 20, "La": 4, "O": 64, "Si": 14}, "density_g_per_cm3": 3.248, "youngs_modulus_gpa": 102.278, "mean_coordination": 4.526, "mean_bond_length_angstrom": 1.865, "formation_energy_ev_per_atom": -3.184, "static_dielectric_constant": 7.99, "refractive_index": 1.648, "tauc_gap_ev": 6.382, "bulk_modulus_gpa": 77.699, "shear_modulus_gpa": 39.933, "electronic_dielectric_constant": 2.683, "hse06_gap_between_levels_at_gamma_ev": 5.514, "failures": [], "structure_from_the_learned_potential": {"cubic_cell_side_angstrom": 10.884, "positions_angstrom": {"Al": [[1.772, 5.617, 7.959], [4.256, 10.068, 8.379], [1.823, 2.689, 3.067], [6.988, 8.393, 4.363], [6.517, 3.719, 7.949], [5.551, 10.477, 6.114], [9.968, 4.151, 3.028], [6.164, 7.69, 7.261], [1.799, 9.748, 2.64], [7.638, 6.128, 9.548], [9.989, 8.676, 3.831], [1.192, 1.863, 6.189], [4.526, 6.413, 9.642], [9.21, 2.358, 7.376], [8.982, 0.447, 10.121], [6.837, 1.971, 5.579], [9.395, 6.116, 0.684], [2.34, 4.665, 4.753], [5.123, 5.99, 3.775], [4.713, 9.288, 3.189]], "La": [[6.994, 0.938, 2.168], [8.998, 5.742, 6.294], [1.674, 6.4, 1.938], [6.753, 8.846, 0.07]], "O": [[8.419, 3.704, 2.341], [1.714, 6.345, 4.495], [8.991, 1.26, 8.636], [10.418, 7.41, 0.078], [2.056, 4.409, 2.964], [1.712, 8.575, 5.864], [9.292, 1.06, 3.433], [10.259, 7.407, 5.008], [5.037, 4.095, 7.195], [2.524, 4.784, 6.571], [10.191, 10.055, 4.887], [0.617, 8.481, 2.848], [2.981, 1.785, 2.128], [5.883, 9.423, 7.583], [9.847, 4.437, 4.707], [2.483, 1.751, 10.342], [9.951, 3.895, 7.885], [1.781, 9.315, 10.839], [0.789, 0.256, 2.35], [5.449, 7.699, 3.617], [8.971, 9.533, 10.208], [7.95, 0.588, 5.553], [0.11, 2.69, 2.455], [3.076, 9.834, 3.983], [3.293, 8.951, 1.814], [10.371, 5.53, 2.001], [4.366, 5.749, 2.184], [7.761, 6.734, 0.383], [4.92, 6.746, 6.482], [2.494, 10.058, 8.476], [6.451, 2.794, 9.405], [1.683, 0.327, 5.684], [3.348, 7.122, 10.815], [0.884, 5.166, 9.361], [7.665, 3.011, 6.727], [6.731, 2.595, 3.948], [5.47, 5.323, 10.621], [0.418, 0.35, 9.683], [8.812, 7.314, 8.798], [9.227, 4.933, 10.229], [4.448, 9.315, 10.124], [3.586, 3.813, 0.585], [6.057, 7.236, 9.073], [3.463, 5.984, 8.353], [9.384, 0.948, 0.937], [7.123, 0.489, 10.56], [0.175, 8.788, 8.798], [1.8, 2.872, 4.858], [0.59, 6.476, 6.978], [4.963, 0.699, 8.811], [4.121, 5.048, 4.874], [1.374, 2.156, 7.898], [5.405, 1.281, 6.101], [5.937, 9.888, 4.501], [0.072, 2.855, 10.124], [5.779, 9.943, 1.901], [5.944, 3.703, 1.829], [7.38, 5.212, 8.111], [10.236, 1.672, 5.998], [8.328, 8.648, 3.262], [4.966, 1.552, 0.411], [7.36, 7.672, 5.932], [6.749, 5.297, 3.86], [3.886, 9.952, 6.47]], "Si": [[10.453, 4.235, 9.402], [1.234, 9.847, 9.381], [0.884, 7.231, 5.573], [9.455, 0.55, 5.021], [9.826, 8.213, 9.678], [10.374, 1.174, 2.19], [5.874, 1.397, 9.886], [2.549, 9.915, 5.586], [3.474, 2.193, 0.65], [1.135, 1.827, 9.444], [7.012, 3.942, 3.06], [4.87, 4.681, 1.081], [3.276, 8.718, 0.17], [4.163, 5.309, 6.651]]}}, "structure_relaxed_by_dft": {"cubic_cell_side_angstrom": 10.87, "positions_angstrom": {"Al": [[1.771, 5.587, 7.959], [4.243, 10.058, 8.361], [1.821, 2.681, 3.064], [6.985, 8.366, 4.356], [6.511, 3.724, 7.94], [5.562, 10.466, 6.113], [9.961, 4.137, 3.021], [6.158, 7.683, 7.26], [1.805, 9.738, 2.638], [7.618, 6.122, 9.545], [9.983, 8.645, 3.822], [1.187, 1.864, 6.184], [4.523, 6.401, 9.633], [9.195, 2.354, 7.351], [8.992, 0.441, 10.095], [6.82, 1.97, 5.574], [9.378, 6.109, 0.697], [2.344, 4.651, 4.743], [5.111, 5.992, 3.774], [4.723, 9.301, 3.19]], "La": [[6.964, 1.027, 2.1], [8.985, 5.733, 6.287], [1.676, 6.398, 1.94], [6.747, 8.843, 0.072]], "O": [[8.41, 3.708, 2.318], [1.725, 6.33, 4.497], [8.985, 1.255, 8.61], [10.41, 7.388, 0.075], [2.067, 4.398, 2.954], [1.718, 8.566, 5.862], [9.264, 1.061, 3.427], [10.256, 7.39, 5.01], [5.029, 4.082, 7.19], [2.519, 4.767, 6.563], [10.169, 10.033, 4.871], [0.636, 8.461, 2.852], [2.983, 1.775, 2.128], [5.884, 9.415, 7.579], [9.827, 4.416, 4.7], [2.463, 1.732, 10.337], [9.93, 3.887, 7.877], [1.771, 9.294, 10.82], [0.775, 0.244, 2.334], [5.435, 7.697, 3.6], [8.967, 9.52, 10.207], [7.933, 0.587, 5.57], [0.106, 2.681, 2.452], [3.083, 9.823, 3.977], [3.306, 8.967, 1.807], [10.366, 5.517, 2.001], [4.364, 5.744, 2.18], [7.748, 6.732, 0.394], [4.902, 6.745, 6.481], [2.481, 10.065, 8.462], [6.457, 2.802, 9.399], [1.689, 0.334, 5.669], [3.354, 7.113, 10.809], [0.879, 5.149, 9.364], [7.649, 3.012, 6.72], [6.746, 2.607, 3.952], [5.477, 5.313, 10.606], [0.388, 0.342, 9.686], [8.787, 7.305, 8.79], [9.197, 4.929, 10.221], [4.439, 9.313, 10.101], [3.583, 3.805, 0.567], [6.043, 7.23, 9.069], [3.457, 5.964, 8.35], [9.35, 0.955, 0.929], [7.117, 0.485, 10.517], [0.17, 8.769, 8.771], [1.788, 2.87, 4.851], [0.599, 6.456, 6.982], [4.948, 0.71, 8.779], [4.122, 5.037, 4.87], [1.356, 2.153, 7.896], [5.378, 1.282, 6.067], [5.944, 9.86, 4.509], [0.053, 2.848, 10.129], [5.796, 9.969, 1.907], [5.932, 3.689, 1.84], [7.359, 5.222, 8.098], [10.223, 1.666, 5.984], [8.331, 8.569, 3.261], [4.963, 1.553, 0.395], [7.349, 7.648, 5.93], [6.747, 5.314, 3.852], [3.891, 9.933, 6.466]], "Si": [[10.425, 4.227, 9.396], [1.221, 9.831, 9.363], [0.895, 7.216, 5.578], [9.431, 0.542, 5.012], [9.812, 8.197, 9.665], [10.347, 1.168, 2.184], [5.869, 1.397, 9.851], [2.555, 9.905, 5.581], [3.465, 2.184, 0.644], [1.114, 1.818, 9.442], [7.015, 3.952, 3.064], [4.865, 4.672, 1.079], [3.271, 8.713, 0.168], [4.154, 5.297, 6.645]]}}, "run_times": ["melt and quench on the learned potential PET-MAD-S 1.6 (with VASP's single points, to correct its pressure), 6 runs (99 to 102 atoms): 6,544 to 6,949 s each on 4 vCPUs (AMD EPYC).", "r²SCAN+rVV10 relaxation in VASP, 6 runs (99 to 102 atoms): 292 to 784 s each on 16 vCPUs (AMD EPYC).", "r²SCAN response to a field in VASP, 4 runs (99 to 102 atoms): 808 to 1,829 s each on 16 vCPUs (AMD EPYC, Intel Xeon).", "r²SCAN+rVV10 force constants in VASP, 4 runs (99 to 102 atoms): 543 to 954 s each on 16 vCPUs (AMD EPYC, Intel Xeon).", "r²SCAN+rVV10 elastic constants in VASP, 6 runs (99 to 102 atoms): 936 to 1,647 s each on 16 vCPUs (AMD EPYC, Intel Xeon).", "HSE06 levels in VASP, 4 runs (99 to 102 atoms): 123 to 182 s each on 16 vCPUs (AMD EPYC).", "r²SCAN optical spectrum in VASP, 4 runs (99 to 102 atoms): 566 to 955 s each on 16 vCPUs (AMD EPYC, Intel Xeon).", "r²SCAN response to a field in VASP (again, by damped steps, as the Born charges had missed their sum rule) (102 atoms): 2,809 s on 16 vCPUs (AMD EPYC)."]}